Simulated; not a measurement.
{"formula": "Cs2Ag2PaTe4", "space_group": "C222", "property": "relaxed structure and formation energy", "method": {"name": "r²SCAN+rVV10", "program": "dft", "known_error": "On compounds of Pa to Cm in our tests, with or without rVV10, it missed over 50 measured formation enthalpies by 0.07 to 0.08 eV per atom and 147 volumes by 2.2% on average. Its competing phases and elements may have used any of our builds. Put on one zero, their energies agreed within 0.13 meV per atom in nine of ten, but about one magnetic run in fifty ended in another state."}, "notes": ["A learned potential took the relaxation's first steps, and DFT finished it. No distortion of lower symmetry was looked for, except any that an order of spins or orbitals brings, so the crystal may be unstable against one.", "The values with spin–orbit coupling rest on a further run, with no atom moved and the spins started along c. All the others leave it out. With Pa to Cm we haven't tested the coupling's effect on the formation energy against measurement, and it can differ much between functionals and between programs.", "The hull is built from a list of measured and predicted phases of these elements, in the same method. Most of those were relaxed by a learned potential and then loosely by DFT, which in a few left the potential's cell as it was.", "In our tests the cohesive energies of 22 transition metals missed by 0.4 eV per atom on average, and a compound carries its elements' errors in proportion.", "In our tests the cohesive energies of Th to Cm missed by up to 1 eV per atom.", "A label such as Ag1 counts that element's sites, in the structure's order.", "The formation energy is relative to bcc Cs, fcc Ag, tetragonal Pa and trigonal Te.", "Few compounds of Pa have been made, so a missing competing phase is likelier than usual.", "A partly filled 5f shell has several states in r²SCAN, and a calculation can end in one that is up to 0.1 eV per atom above the lowest, with another gap and another ranking of the magnetic orders.", "The moments on protactinium are the spins alone, without the orbital moment, which opposes the spin and is usually as large or larger. The real moments on protactinium, and their order, may be quite different, or they may vanish.", "Protactinium has no stable isotope, so this crystal is radioactive.", "Its gap is called direct or indirect in the zone of the magnetic cell, which is twice as large as the crystal's primitive cell and folds its bands.", "With moments on an open 5f shell, the gap in r²SCAN+rVV10 was typically one to two thirds of HSE06's in our tests, both without spin–orbit coupling, which may narrow them.", "With spin–orbit coupling a gap in r²SCAN+rVV10 is usually too narrow, so it needn't be nearer the real one than the gap without.", "r²SCAN+rVV10 can choose the wrong magnetic order, or give one to a crystal that really has none."], "caution": "Some of these results are doubtful; see the notes after them.", "values": {"formation_energy_eV_per_atom": -0.825, "energy_above_hull_meV_per_atom": 132, "cohesive_energy_eV_per_atom": 3.58, "band_gap_eV": 0.9, "gap_is_direct": true, "least_direct_gap_eV": 0.9, "density_g_per_cm3": 5.91, "volume_Å3_per_atom": 38.18, "magnetic_order": "antiferromagnetic", "kind_of_order_is_decided_in_this_method": false, "net_moment_μB_per_formula_unit": 0.0, "formation_energy_with_spin_orbit_eV_per_atom": -0.824, "band_gap_with_spin_orbit_eV": 0.75, "dimensions_of_bonding": 3, "is_polar": false, "nearest_neighbours_Å": {"Ag–Te": 2.87, "Pa–Te": 2.92, "Cs–Te": 3.93}, "neighbours": {"Cs": "8 Te at 3.93 to 4.08 Å [CsTe₈ cube]", "Ag1": "4 Te at 2.87 Å and 2 Pa at 3.35 Å [AgTe₄ tetrahedron]", "Ag2": "4 Te at 2.88 Å and 2 Pa at 3.36 Å [AgTe₄ tetrahedron]", "Pa": "4 Te at 2.92 Å and 4 Ag (2 at 3.35 and 2 at 3.36 Å) [PaTe₄ tetrahedron]", "Te": "2 Ag at 2.87 and 2.88 Å, 1 Pa at 2.92 Å and 4 Cs at 3.93 to 4.08 Å"}, "lowest_mixture_of_other_formulas": [{"formula": "CsAg3Te2", "space_group": "C2/m", "share_of_atoms": 0.333, "formation_energy_eV_per_atom": -0.478, "structure_is_from": "the Materials Project"}, {"formula": "Cs2PaTe3", "space_group": "P2_1/c", "share_of_atoms": 0.333, "formation_energy_eV_per_atom": -1.298, "structure_is_by_analogy": true}, {"formula": "CsAgPaTe3", "space_group": "P2_1/m", "share_of_atoms": 0.333, "formation_energy_eV_per_atom": -0.988, "structure_is_from": "Alexandria"}], "energy_above_that_mixture_meV_per_atom": 96}, "structure": {"cell": {"a": 6.707, "b": 15.269, "c": 6.711}, "sites": [["Cs", "4k", 0.25, 0.25, 0.258], ["Ag", "2a", 0, 0, 0], ["Ag", "2c", 0.5, 0, 0.5], ["Pa", "2b", 0, 0.5, 0], ["Te", "8l", 0.2439, 0.1066, 0.7447]], "relaxed_in": "r²SCAN+rVV10", "before_relaxation": {"source": "a calculated one, made by putting other elements into a structure from the Materials Project or the Crystallography Open Database and relaxing it with the learned potential PET-OMat", "space_group": "C222", "cell": {"a": 6.844, "b": 15.689, "c": 6.849}, "sites": [["Cs", "4k", 0.25, 0.25, 0.2585], ["Ag", "2a", 0, 0, 0], ["Ag", "2c", 0.5, 0, 0.5], ["Pa", "2b", 0, 0.5, 0], ["Te", "8l", 0.2487, 0.1042, 0.7494]]}}, "notes_on_the_results": {"notes": ["The lowest orders that were compared lie within 1 meV per magnetic atom of each other, so in this method the crystal would order only below about 10 K, if at all, unless other pairs of spins couple more strongly.", "Through its 4 Te, each Ag shares edges with 2 Pa, and corners with 4 Ag (Ag–Te–Ag 111°). Through its 4 Te, Pa shares edges with 4 Ag. That count leaves out Cs.", "The crystal lies 132 meV per atom above another structure of this formula, one from Alexandria in space group C2/m. That structure has a formation energy of −0.957 eV per atom and 35.1 Å³ per atom, and is listed with 9 atoms in its primitive cell. On its own mesh of k-points, that structure's gap is 0.7 eV in r²SCAN+rVV10 (a full calculation may find another magnetic order, and a gap that differs by about 1 eV).", "The magnetic order is undecided, since the lowest states are too close to rank with confidence.", "The gap depends on the order: in r²SCAN+rVV10 and on the same k-points, another state, with a net moment of 1.0 μB per formula unit, has a gap that is 0.05 eV narrower.", "Spin–orbit coupling changes the gap by at most a third, and on average narrows the direct gaps by under a third of the least one, so the bands are taken not to be inverted by it. Its band edges weren't searched for again with spin–orbit coupling, so its gap with that may be too wide."]}, "run_times": {"relaxation_and_ground_state": ["r²SCAN+rVV10 single point, 9 runs (9 atoms): from 26 s (36 k-points, spin-polarised) to 53 s (90 k-points, spin-polarised, light settings) on 4 vCPUs, summing to 6.2 min.", "r²SCAN+rVV10 single point, 5 runs (18 atoms, spin-polarised, light settings): from 28 s to 41 s (both of those: 45 k-points) on 16 vCPUs (Intel Xeon), summing to 2.8 min.", "r²SCAN+rVV10 relaxation, 2 runs (9 atoms, spin-polarised): 36 s (144 k-points, 2 steps) and 54 s (75 k-points, 6 steps) on 4 vCPUs (AMD EPYC).", "r²SCAN+rVV10 relaxation, 2 runs (spin-polarised, 2 steps): 25 s (9 atoms, 120 k-points) and 39 s (18 atoms, 72 k-points) on 16 vCPUs (AMD EPYC).", "r²SCAN+rVV10 single point with band energies (18 atoms, 72 k-points, bands at 50 k-points, spin-polarised): 88 s on 16 vCPUs (Intel Xeon).", "r²SCAN+rVV10 single point with band energies, 2 runs (18 atoms, spin-polarised): 2.5 min (24 k-points, bands at 7 k-points) and 2.6 min (72 k-points, bands at 20 k-points) on 4 vCPUs.", "r²SCAN+rVV10+SOC single point with band energies (18 atoms, 24 k-points, bands at 7 k-points): 45 s on 16 vCPUs (AMD EPYC).", "Together these used 2.5 vCPU-hours."]}}